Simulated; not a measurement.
{"formula": "CaRh3B2", "space_group": "P6/mmm", "property": "optical response and colour of a metal", "method": {"name": "r²SCAN", "program": "dft", "known_error": "In our tests on 21 metals, its reflectance near 633 nm missed the measured one by 4 percentage points in the median, but by 19 to 28 in copper, TiN and AuAl₂, and in an earlier test by 38 in VN."}, "notes": ["The spectrum is that of independent particles, without local fields or spin–orbit coupling. The free electrons' damping isn't calculated, but taken as 0.1 eV. The transitions between bands are smeared by 0.1 eV, and their lifetimes, which would smooth peaks and dips, are left out.", "A reflectance is a flat surface's at normal incidence, and the colour is that of its mirror reflection in daylight. They and ε are means over polarisations. The film is free-standing and has that mean ε, and the sunlight is AM1.5G. The sphere is far smaller than the wavelength, and a value for a range is a mean over photon energy. The dip is the lowest clear local minimum from 390 to 750 nm, and its place is only rough.", "The lowest plasmon is taken as the first energy at which ε₁ rises through zero with an ε₂ under 2, or under 5 if that zero is sharp. The strongest peak of energy loss can lie far higher. Over 8 eV ε₁ often grazes zero, so the plasmon can be many eV wide, and another zero could have counted. Its energy hasn't been tested against measurement."], "structure": {"cell": {"a": 5.56, "c": 2.914}, "sites": [["Ca", "1a", 0, 0, 0], ["Rh", "3g", 0.5, 0, 0.5], ["B", "2c", "1/3", "2/3", 0]], "relaxed_in": "r²SCAN", "starting_structure": "a measured one from the Crystallography Open Database"}, "values": {"unscreened_plasma_energy_of_free_electrons_eV": 3.82, "least_unscreened_plasma_energy_over_polarisations_eV": 3.4, "polarisation_of_plasmon_and_onset": "along c", "lowest_plasmon_eV": 10.17, "interband_onset_eV": null, "reflectance_percent": {"450 nm": 39, "550 nm": 50, "633 nm": 51, "650 nm": 52}, "permittivity_at_633_nm": {"ε1": -0.7, "ε2": 18}, "dip_in_reflectance": {"wavelength_nm": 390, "reflectance_percent": 37}, "interband_ε2": {"0.5 eV": 26, "0.75 eV": 25, "1 eV": 26, "1.25 eV": 23, "1.5 eV": 18, "2 eV": 17, "3 eV": 10, "5 eV": 7.1}, "plasmonic_quality_−ε1/ε2_at_633_nm": 0.04, "colour_CIELAB": {"L*": 75, "a*": -1, "b*": 10, "C*": 10}, "sunlight_absorbed_by_an_opaque_piece_percent": 48, "daylight_through_a_10_nm_film_percent": 30, "width_of_hyperbolic_range_eV": 0.0, "absorption_of_a_small_sphere_in_water_um2_per_um3": {"400 to 700 nm": 18, "700 to 1350 nm": 5.7}, "mean_interband_ε2_from_800_to_2500_nm": 24}, "ground_state": {"method": "r²SCAN", "program": "dft", "energy_above_hull_meV_per_atom": 0, "magnetic_order": "none"}, "notes_on_the_results": {"notes": ["The free electrons' plasma energy is 3.82 eV (3.4 across c and 4.6 along c). The plasmon is given for light polarised along c, where the crystal conducts best. That polarisation's ε₁ first rises through zero at 1.28 eV, but with an ε₂ of 7.7 that is too damped to count as a plasmon. The lowest zero that is sharp, or has little loss, is the plasmon at 10.17 eV.", "Up to 8 eV, the mean ε₂ of the transitions between bands has a local peak of 25 at 1.7 eV. For light polarised along c, the ε₂ of the transitions between bands is already over 1 at 0.3 eV, the lowest energy that is looked at, so no onset is given. A clear window, in which it stays under 1 just above the plasmon, is looked for only where the plasmon lies under 5 eV.", "At 633 nm, by axis, ε is 2.4 + 14i across c and −7.0 + 24i along c. Depending on the polarisation, it reflects 46% across c and 62% along c, a contrast of 17 points by the unrounded values.", "The absorption of a small sphere of it in water has no strong, clear peak between 0.5 and 5 eV, but rises to 53 μm² per μm³ by 5 eV. The sphere's plasmon needs ε₁ near −3.5 and a small ε₂.", "From 1.77 eV to 2.54 eV, ε₁ is negative for one polarisation and positive for another, and that is the widest of several such stretches. But to count as hyperbolic it has to be larger in size than ε₂ in both, and no such range is 0.05 eV wide. Within that stretch it comes nearest at 2.08 eV, where ε is 3.2 + 15i across c and −7.0 + 19i along c."]}, "run_times": {"this_property": ["r²SCAN single point with independent-particle optics (6 atoms, 960 k-points, 46 empty bands): 15 min on 4 vCPUs (Intel Xeon)."]}}